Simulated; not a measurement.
{"formula": "TaRu6In5", "space_group": "Cmmm", "property": "electric field gradients and quadrupole couplings", "method": {"name": "r²SCAN", "program": "dft", "known_error": "In our tests on 74 crystals, 83 quadrupole couplings of various elements lay typically 10% from the measured ones, and within 25% four times in five, though small ones can be far off."}, "notes": ["The gradients are for atoms at rest. Vzz is the tensor's principal value of largest size. A coupling is the size of eQVzz/h, for the isotope's tabulated quadrupole moment Q (Stone, IAEA, INDC(NDS)-0833, 2021). A site's number counts its element's sites in the structure's order.", "Spin–orbit coupling is left out, which can move the gradients at and beside Ta and In. In our tests it moved some heavy elements' by next to nothing, and Bi's in Bi₂Se₃ by over half."], "caution": "Some of these results are doubtful; see the notes after them.", "values": {"sites": {"Ta": {"Vzz_1e21_V_per_m2": 2.45, "asymmetry": 0.06, "isotope": "181Ta", "quadrupole_coupling_size_MHz": 188, "highest_NQR_line_MHz": 40.2}, "Ru1": {"Vzz_1e21_V_per_m2": -1.35, "asymmetry": 0.36, "isotope": "101Ru", "quadrupole_coupling_size_MHz": 15.0, "highest_NQR_line_MHz": 4.4}, "Ru2": {"Vzz_1e21_V_per_m2": 1.31, "asymmetry": 0.09, "isotope": "101Ru", "quadrupole_coupling_size_MHz": 14.6, "highest_NQR_line_MHz": 4.36}, "In1": {"Vzz_1e21_V_per_m2": 4.78, "asymmetry": 0.31, "Vzz_axis": "along a", "isotope": "115In", "quadrupole_coupling_size_MHz": 89.2, "highest_NQR_line_MHz": 14.7}, "In2": {"Vzz_1e21_V_per_m2": -1.2, "asymmetry": 0.95, "Vzz_axis": "along a", "isotope": "115In", "quadrupole_coupling_size_MHz": 22.3, "highest_NQR_line_MHz": 3.43}, "In3": {"Vzz_1e21_V_per_m2": -1.55, "asymmetry": 0.42, "Vzz_axis": "along a", "isotope": "115In", "quadrupole_coupling_size_MHz": 29.0, "highest_NQR_line_MHz": 4.76}}}, "structure": {"cell": {"a": 4.504, "b": 13.506, "c": 6.401}, "sites": [["Ta", "2a", 0, 0, 0], ["Ru", "4l", 0, 0.5, 0.2439], ["Ru", "8n", 0, 0.1635, 0.2456], ["In", "2d", 0, 0, 0.5], ["In", "4i", 0, 0.3335, 0], ["In", "4j", 0, 0.3332, 0.5]], "relaxed_in": "r²SCAN", "starting_structure": "a guess, made by putting other elements into a known structure and scaling its cell"}, "ground_state": {"method": "r²SCAN", "program": "dft", "energy_above_hull_meV_per_atom": 105, "magnetic_order": "none"}, "notes_on_the_results": {"notes": ["By Löwdin's projections, In1's p orbital along the axis of Vzz holds 0.69 electrons, and the two across it 0.75 each on average; In2's p orbital along the axis of Vzz holds 0.74 electrons, and the two across it 0.73 each on average; In3's p orbital along the axis of Vzz holds 0.72 electrons, and the two across it 0.71 each on average. These counts move charge from anions to cations, so they compare only between sites with like neighbours, and to about 0.03 electron. In our tests an imbalance of under 0.2 electron followed the gradient poorly.", "At Ta, Ru1 and Ru2, a coarser mesh of k-points may change the gradient by up to a quarter, or by 0.04 × 10²¹ V/m² where it is small.", "Where the asymmetry is near 1, Vzz's sign and axis say little."]}, "run_times": {"this_property": ["r²SCAN single point with electric field gradients, 2 runs (12 atoms): 10 s (480 k-points) and 18 s (960 k-points) on 16 vCPUs (AMD EPYC).", "r²SCAN single point (12 atoms, 480 k-points): 13 s on 16 vCPUs (AMD EPYC).", "Together these used 11 vCPU-minutes."]}}